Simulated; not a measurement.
{"formula": "Nb2Fe3Ga", "space_group": "P6_3/mmc", "property": "magnetic ground state among collinear orders", "method": {"name": "r²SCAN", "program": "dft", "known_error": "On metals of V to Ni other than oxides and halides in our tests, it told rightly whether a magnet has a net moment or is an antiferromagnet in 82 of 96, made strong magnets' net moments 14% too large on average, and gave moments to 13 of 22 that have no magnetic order. Its competing phases and elements may have used any of our builds. Put on one zero, their energies agreed within 0.13 meV per atom in nine of ten, but about one magnetic run in fifty ended in another state."}, "notes": ["The moments are spins alone, and a site's is that within a sphere whose radius is about 0.4 of its atom's shortest bond.", "r²SCAN puts the magnetic metals Cr, Fe and Co too low in energy beside many of their compounds, so one that has been made can seem unstable, most of all where that element is among its competing phases.", "Plain r²SCAN's moments in the antiferromagnetic metals that we tested were about right where the measured ones are large, but 1 to 2 μB too high where those are about 2 μB or less. Plain r²SCAN also gives moments, small or large, to many metals that have no magnetic order."], "caution": "Some of these results are doubtful; see the notes after them.", "values": {"magnetic_order": "antiferromagnetic", "kind_of_order_is_decided_in_this_method": true, "net_moment_μB_per_formula_unit": 0.0, "site_moments_μB": {"Nb": [0.27, -0.27], "Fe": [2.41, -2.41]}, "list_of_orders": [{"order": "the ground state's order (spins opposed in none of the Fe–Fe pairs at 2.35 Å, none at 2.50 Å and all at 4.30 Å)", "energy_meV_per_magnetic_atom": -33}, {"order": "spins opposed in none of the Fe–Fe pairs at 2.35 Å, none at 2.50 Å and half at 4.30 Å", "energy_meV_per_magnetic_atom": -16.2}, {"order": "parallel spins", "energy_meV_per_magnetic_atom": 0}, {"order": "spins opposed in none of the Fe–Fe pairs at 2.35 Å, 2/3 at 2.50 Å and 2/3 at 4.30 Å", "energy_meV_per_magnetic_atom": 51}]}, "structure": {"cell": {"a": 4.866, "c": 8.13}, "sites": [["Nb", "4f", "1/3", "2/3", 0.0634], ["Fe", "6h", 0.8286, 0.6572, 0.25], ["Ga", "2a", 0, 0, 0]], "relaxed_in": "r²SCAN", "starting_structure": "a calculated one, made by putting other elements into a structure from the Materials Project or the Crystallography Open Database and relaxing it with the learned potential PET-OMat"}, "ground_state": {"method": "r²SCAN", "program": "dft", "energy_above_hull_meV_per_atom": 7}, "notes_on_the_results": {"notes": ["By their coarse meshes of k-points, the list's energies can be several meV off.", "Spins are parallel out to 4.22 Å, and opposed in all of the Fe–Fe pairs at 4.31 Å and in none at 4.87 Å. The spins form alternating (001) layers, 4.1 Å apart.", "This is the lowest state found from 19 collinear starts. The list's distances and energies, per Fe, are from rougher runs with fewer k-points, on the structure relaxed from parallel spins. With the two compared states relaxed and with the full k-points, this state lies 34 meV per Fe below parallel spins. The list leaves out further states, from +72 up."]}}